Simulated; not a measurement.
{"formula": "Cs2YZn3F12", "space_group": "R-3m", "property": "Bader charges", "method": {"name": "r²SCAN, with Bader's analysis of the density", "program": "our DFT code", "known_error": "In our tests on over 100 crystals, our DFT code's and VASP's mean charges of an element differed by 0.01 e in the median, and by about 0.3 e at most, in perchlorates, where our DFT code's match a calculation with all the electrons."}, "notes": ["Sites are numbered by element in the order of the structure's list, and are given only where an element's atoms differ by 0.05 e or more.", "A Bader charge is not an oxidation state: in a salt it's usually smaller, and in an alloy it also counts how the atoms share the space.", "Our own script averages the atoms' charges, and gives any maximum of the density on a bond between two like atoms of a non-metal or metalloid to those atoms.", "Electrons between the atoms, as in an electride, count as an atom's unless the density has a maximum there."], "caution": "The crystal's structure or ground state is in some doubt; see the notes after the results.", "structure": {"cell": {"a": 7.365, "c": 19}, "sites": [["Cs", "6c", 0, 0, 0.3872], ["Y", "3a", 0, 0, 0], ["Zn", "9d", 0.5, 0, 0.5], ["F", "18h", 0.1285, 0.8715, 0.1759], ["F", "18h", 0.1453, 0.8547, 0.9401]], "relaxed_in": "r²SCAN", "starting_structure": "a calculated one from the Alexandria database"}, "values": {"mean_charges_e": {"Cs": 0.95, "Y": 2.39, "Zn": 1.63, "F": -0.76}, "charges_of_unlike_sites_e": {"F1": -0.72, "F2": -0.81}, "mean_basin_volumes_Å3": {"Cs": 38.7, "Y": 12.4, "Zn": 7.8, "F": 15.3}}, "ground_state": {"method": "r²SCAN", "program": "our DFT code", "energy_above_hull_meV_per_atom": 20, "magnetic_order": "none"}, "notes_on_the_results": {"notes": ["The remaining notes are on the crystal's structure and ground state.", "The ground state's Fermi level lies about 0.5 eV below a gap of about 5.6 eV, with 1 hole between them for every 18 atoms.", "By the formula's charges, its anions' p bands have holes, which r²SCAN tends to spread too far. A real crystal would probably trap those, on single anions or between two, and so have a gap."]}, "run_times": {"this_property": ["Our DFT code, r²SCAN single point with Bader charges (18 atoms, 7×7×7 k-mesh, spin-polarised): 73 s on 16 vCPUs (Intel Xeon)."]}}